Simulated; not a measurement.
{"series": "H as an interstitial at the grain boundaries of CoSi (B20)", "what_changes": "the boundary", "about": "These values are gathered from the members' own records, and the series may have further members that aren't given here. A pair of members is compared in the methods that have both. The methods disagree on it if two put it in opposite orders, each by more than any stated margin, and it's otherwise too close to tell if one is within that margin. Signs are counted likewise. A percentage is null where the mean size is within the margin. Agreement between methods doesn't show that they're right.", "quantities": [{"quantity": "segregation energy, in eV: the guest's lowest form at the boundary less its lowest in the bulk, so negative where it's bound", "methods_and_checks": ["A guest is kept to its named sort of site, in the bulk too, though it may prefer another. In our tests on 6 cases in conducting compounds, twice the area moved the lowest segregation energy by 0.03 eV on average (3% of the mean size, and at most 0.05 eV), and the change in the work of separation by 0.02 eV on average (2% of the mean size, and at most 0.03 eV). Harder searches on other potentials found a form over 0.05 eV lower, in the bulk or at the boundary, in 1 of 20 random cases, and on the faces in 1 of 20. The wider cells were of NiAl, RuAl and TiN, the searches were in those, ZrN and TaN, and neither had a silicide or an antisite. An added guest in a conducting compound has many forms. Too few measurements could be compared to pass or fail our segregation energies in conducting compounds. Against the only one, a loosely measured free energy in NiAl, r²SCAN bound the guest too strongly, by 438% of the measured size."], "members": [{"member": "(110) twin boundary"}, {"member": "Σ5 (210) twin boundary"}, {"member": "Σ3 (112) twin boundary"}, {"member": "Σ3 (111) twin boundary"}]}, {"quantity": "change in the ideal work of separation, in eV for each guest, when the boundary is parted into two free faces, with the guest in its lowest form on or just under either face", "methods_and_checks": ["A guest is kept to its named sort of site, in the bulk too, though it may prefer another. In our tests on 6 cases in conducting compounds, twice the area moved the lowest segregation energy by 0.03 eV on average (3% of the mean size, and at most 0.05 eV), and the change in the work of separation by 0.02 eV on average (2% of the mean size, and at most 0.03 eV). Harder searches on other potentials found a form over 0.05 eV lower, in the bulk or at the boundary, in 1 of 20 random cases, and on the faces in 1 of 20. The wider cells were of NiAl, RuAl and TiN, the searches were in those, ZrN and TaN, and neither had a silicide or an antisite. An added guest in a conducting compound has many forms. Too few measurements could be compared to pass or fail our changes to cohesion in conducting compounds. r²SCAN had the right sign for 0 of 2 guests that mechanical tests find to strengthen NiAl's boundaries, or for 2 of 2 with the guest left where the cut finds it. No other compound was checked."], "members": [{"member": "(110) twin boundary"}, {"member": "Σ5 (210) twin boundary"}, {"member": "Σ3 (112) twin boundary"}, {"member": "Σ3 (111) twin boundary"}]}]}